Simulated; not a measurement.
{"formula": "Ba3InGaGe2", "space_group": "Imm2", "property": "Bader charges", "method": {"name": "r²SCAN, with Bader's analysis of the density", "program": "our DFT code", "known_error": "In our tests on over 100 crystals, our DFT code's and VASP's mean charges of an element differed by 0.01 e in the median, and by about 0.3 e at most, in perchlorates, where our DFT code's match a calculation with all the electrons."}, "notes": ["A Bader charge is not an oxidation state: in a salt it's usually smaller, and in an alloy it also counts how the atoms share the space.", "Our own script averages the atoms' charges, and gives any maximum of the density on a bond between two like atoms of a non-metal or metalloid to those atoms.", "Electrons between the atoms, as in an electride, count as an atom's unless the density has a maximum there."], "values": {"mean_charges_e": {"Ba": 1.19, "In": -0.39, "Ga": -0.48, "Ge": -1.34}, "mean_basin_volumes_Å3": {"Ba": 31.5, "In": 31.3, "Ga": 26.6, "Ge": 39.1}}, "structure": {"cell": {"a": 4.428, "b": 5.134, "c": 20.288}, "sites": [["Ba", "2a", 0, 0, 0], ["Ba", "2a", 0, 0, 0.3674], ["Ba", "2b", 0, 0.5, 0.6781], ["In", "2b", 0, 0.5, 0.2449], ["Ga", "2b", 0, 0.5, 0.1147], ["Ge", "2a", 0, 0, 0.5462], ["Ge", "2a", 0, 0, 0.8229]], "relaxed_in": "r²SCAN", "starting_structure": "a calculated one from the Open Quantum Materials Database"}, "ground_state": {"method": "r²SCAN", "program": "our DFT code", "energy_above_hull_meV_per_atom": 23, "magnetic_order": "none"}, "run_times": {"this_property": ["Our DFT code, r²SCAN single point with Bader charges (7 atoms, 400 k-points): 32 s on 4 vCPUs (AMD EPYC)."]}}